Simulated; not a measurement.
{"formula": "Sr2PtN2", "space_group": "I4/mmm", "property": "phonon spectrum", "method": {"name": "harmonic phonons by finite displacements in r²SCAN", "program": "The DFT code for the forces and phonopy 4.13 for the interpolation, with our own scripts for the force constants and sums", "known_error": "In our tests of r²SCAN on magnetic insulators, mostly with a U, the highest optical frequency at Γ, without any longitudinal shift, was typically 1% from the measured one and at worst 35% (17 crystals), and the entropy, which lacks the spins' part, up to 22% too low (4)."}, "notes": ["The force constants are from frozen waves at 8 distinct wavevectors, on a superlattice that is at least 10 Å across.", "Its magnetic state has less symmetry than its space group, as has any distortion that comes with it, which can split modes, and where it makes two kinds of one named point, the softer is listed.", "The sums over the modes are given whether or not the crystal survives to each temperature, and leave out anharmonicity, thermal expansion and the spins' part.", "An instability between the calculated wavevectors could be missed, as could a weak one to a uniform strain.", "The Debye temperature is that of a Debye spectrum with the same mean frequency, and can lie far from the usual one, which rests on the sound waves.", "The dispersion's lines are in the reciprocal axes of the conventional cell, and run from Γ up to the wave that doubles the primitive cell. A point with * is interpolated, which is least sure for the lowest branches, and can make a real mode imaginary. The moments make some equivalent directions unlike. Each line is only one of those, and its indices don't say which. Without the LO–TO splitting, its longitudinal modes may be too low at ζ = 0, and any interpolated point is less sure.", "Wavevectors q are in the reciprocal axes of the conventional cell.", "The values leave out spin–orbit coupling.", "The remaining notes are on the crystal's structure and ground state.", "The ground state's two gaps alone don't show whether spin–orbit coupling has inverted the bands.", "The magnetic orders were compared without spin–orbit coupling, which is strong on Pt, and can change which is lowest.", "r²SCAN can choose the wrong magnetic order, or give one to a crystal that really has none."], "caution": "Some of these results are doubtful; see the notes after them.", "values": {"has_imaginary_modes": false, "highest_frequency_cm-1": 743, "optical_frequencies_at_gamma_cm-1": [110, 110, 114, 114, 136, 176, 238, 241, 279, 297, 621, 743], "frequencies_at_zone_boundary_cm-1": {"q = (0, 0, 1)": [54, 58, 61, 61, 108, 129, 131, 147, 157, 222, 234, 297, 302, 712, 722], "q = (1/2, 1/2, 0)": [70, 81, 87, 127, 133, 137, 146, 161, 163, 242, 284, 295, 322, 653, 706], "q = (1/2, 0, 1/2)": [79, 81, 101, 104, 109, 114, 126, 163, 181, 255, 309, 327, 346, 655, 715]}, "dispersion_cm-1": {"(ζ, 0, 0)": {"ζ = 0": [0, 0, 0, 110, 110, 114, 114, 136, 176, 238, 241, 279, 297, 621, 743], "ζ = 1/4*": [45, 50, 78, 111, 113, 118, 131, 148, 167, 248, 285, 298, 324, 630, 731], "ζ = 1/2*": [80, 87, 91, 103, 109, 116, 132, 159, 183, 255, 309, 323, 350, 654, 716], "ζ = 3/4*": [65, 81, 82, 91, 118, 124, 134, 145, 165, 241, 275, 306, 326, 693, 716], "ζ = 1": [54, 58, 61, 61, 108, 129, 131, 147, 157, 222, 234, 297, 302, 712, 722]}, "(ζ, ζ, 0)": {"ζ = 0": [0, 0, 0, 110, 110, 114, 114, 136, 176, 238, 241, 279, 297, 621, 743], "ζ = 1/8*": [31, 34, 62, 110, 117, 120, 122, 141, 168, 249, 259, 298, 304, 628, 736], "ζ = 1/4*": [58, 59, 90, 110, 124, 134, 140, 146, 160, 265, 280, 298, 335, 642, 721], "ζ = 3/8*": [68, 80, 88, 117, 133, 141, 142, 156, 163, 262, 279, 296, 332, 651, 710], "ζ = 1/2": [70, 81, 87, 127, 133, 137, 146, 161, 163, 242, 284, 295, 322, 653, 706]}, "(0, 0, ζ)": {"ζ = 0": [0, 0, 0, 110, 110, 114, 114, 136, 176, 238, 241, 279, 297, 621, 743], "ζ = 1/4*": [13, 14, 35, 101, 101, 120, 121, 136, 177, 235, 240, 282, 298, 631, 743], "ζ = 1/2*": [27, 29, 68, 88, 88, 125, 126, 137, 175, 229, 237, 289, 300, 657, 742], "ζ = 3/4*": [42, 44, 73, 74, 96, 128, 130, 141, 167, 224, 235, 295, 301, 689, 735], "ζ = 1": [54, 58, 61, 61, 108, 129, 131, 147, 157, 222, 234, 297, 302, 712, 722]}}, "density_of_states": {"bin_width_cm-1": 40, "percent_of_modes": [1, 10, 22, 20, 7, 1, 8, 12, 6, 0, 0, 0, 0, 0, 0, 1, 5, 5, 2]}, "mean_frequency_cm-1": 238, "mean_frequency_by_element_cm-1": {"Sr": 131, "Pt": 110, "N": 411}, "debye_temperature_of_the_mean_frequency_K": 457, "widest_gap_cm-1": 271, "branch_groups": [{"branches": 9, "range_cm-1": [0, 183], "kinetic_energy_percent": {"Sr": 66, "Pt": 32}}, {"branches": 4, "range_cm-1": [222, 350], "kinetic_energy_percent": {"N": 97}}, {"branches": 2, "range_cm-1": [621, 743], "kinetic_energy_percent": {"N": 95}}], "zero_point_energy_meV_per_atom": 44.3, "vibrational_free_energy_meV_per_atom": {"50 K": 44, "100 K": 40, "200 K": 23, "298 K": -4, "600 K": -126, "1000 K": -346}, "vibrational_entropy_J_per_K_mol_atoms": {"50 K": 3.3, "100 K": 10.5, "200 K": 22.1, "298 K": 30.3, "600 K": 46.3, "1000 K": 58.7}, "isochoric_heat_capacity_J_per_K_mol_atoms": {"50 K": 6.9, "100 K": 13.7, "200 K": 19.3, "298 K": 21.6, "600 K": 23.9, "1000 K": 24.5}, "isochoric_specific_heat_at_298_K_J_per_g_K": 0.272, "mean_on_site_force_constant_N_per_m": {"Sr": 95, "Pt": 269, "N": 171}, "rms_displacement_along_one_axis_at_298_K_Å": {"Sr": 0.085, "Pt": 0.08, "N": 0.094}, "rms_displacement_along_one_axis_at_0_K_Å": {"Sr": 0.04, "Pt": 0.032, "N": 0.062}, "rms_displacement_by_axis_at_298_K_Å": {"Sr": {"c": 0.082, "perpendicular to c": 0.086}, "Pt": {"c": 0.073, "perpendicular to c": 0.083}, "N": {"c": 0.08, "perpendicular to c": 0.1}}}, "structure": {"cell": {"a": 3.859, "c": 12.813}, "sites": [["Sr", "4e", 0, 0, 0.3516], ["Pt", "2a", 0, 0, 0], ["N", "4e", 0, 0, 0.1493]], "relaxed_in": "r²SCAN", "starting_structure": "a calculated one from the Materials Project"}, "ground_state": {"method": "r²SCAN", "program": "dft", "energy_above_hull_meV_per_atom": 5, "magnetic_order": "antiferromagnetic"}, "notes_on_the_results": {"notes": ["No Born charges could be had, so the LO–TO splitting is left out near Γ, and the top of each band of modes may be too low. So may the highest frequency, and any gap between the bands may be too wide or not be real.", "The zone's boundary is listed only where a wave doubles the cell. The softest mode there has 75% of its kinetic energy on Pt and 21% on Sr, and moves the atoms mostly perpendicular to c. Pt moves furthest.", "The forces are those of its calculated antiferromagnetic order at 0 K.", "The remaining notes are on the crystal's structure and ground state.", "Without a U, the gap in r²SCAN of a compound with moments on an open d shell can be several times too narrow."]}, "run_times": {"this_property": ["r²SCAN single point (10 atoms, 256 k-points, spin-polarised): 34 s on 4 vCPUs (AMD EPYC).", "r²SCAN single point, 35 runs (spin-polarised): from 14 s (10 atoms, 256 k-points) to 57 s (20 atoms, 128 k-points) on 16 vCPUs, summing to 20 min.", "PBEsol+U single point, 6 runs (10 atoms, spin-polarised): from 7 s (36 k-points, light settings) to 11 s (75 k-points) on 4 vCPUs (AMD EPYC), summing to 55 s.", "PBEsol+U single point (10 atoms, 504 k-points, spin-polarised): 8 s on 16 vCPUs (AMD EPYC).", "PBEsol+U search for the lowest filling of the orbitals, 2 runs (10 atoms, 3×3×3 k-mesh, spin-polarised, light settings): 4 s each on 4 vCPUs (AMD EPYC).", "PBEsol+U relaxation, 2 runs (10 atoms, spin-polarised): 11 s (120 k-points, 6 steps) and 11 s (200 k-points, 3 steps) on 16 vCPUs (AMD EPYC).", "PBEsol+U single point with band energies, 3 runs (10 atoms, 504 k-points, spin-polarised): from 10 s (bands at 8 k-points) to 26 s (bands at 643 k-points) on 16 vCPUs (AMD EPYC), summing to 51 s.", "phonopy, phonon spectrum and thermal properties from given force constants (5 atoms): 2 s on 4 vCPUs (AMD EPYC).", "phonopy, phonon density of states from given force constants (5 atoms): 2 s on 4 vCPUs (AMD EPYC).", "phonopy, phonon dispersion from given force constants (5 atoms): 1 s on 4 vCPUs (AMD EPYC).", "Together these used 5.9 vCPU-hours."]}}